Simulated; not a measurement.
{"step": "CH3CH* → CH3C* + H*", "face": "Ni₂Al₃(10-11)", "about": "Part of a network of reactions for the thermal atomic layer deposition of Ni2Al3 on itself. The slab was cut from the crystal at rev-vdW-DF2's lattice (a = 4.023, c = 4.895 Å), and is 8.5 Å thick, with its lowest 56% of atoms held and Al outermost. In rev-vdW-DF2 it had the lowest surface energy of 27 endings of 9 low-index faces that aren't polar, each in its smallest cell, at chemical potentials midway between those of the film's equilibria with its two neighbouring solids. In rev-vdW-DF2's tests of this slab with Cl, CO and an adatom, a finer k-mesh than the energies' moved an energy of adsorption by up to 0.01 eV (0.9%), a wider cell (where the site was the same) by 0.01 eV (0.9%), and more held layers by 0.04 eV (2.9%), where the percentages are of those energies' mean size.", "method": "Plane-wave PAW DFT in our DFT code. rev-vdW-DF2 made the structures and vibrations, from starts that learned potentials proposed, and r²SCAN+rVV10, optB88-vdW and RPBE are single points on those structures. optB88-vdW is close kin to rev-vdW-DF2, so their agreement shows little, and RPBE has no dispersion, so it binds large fragments too weakly. A star marks what is adsorbed. Each fragment is alone in its cell on a clean face, where a film that grows is crowded and rough. Energies are electronic, with no zero-point energy unless they say so. The slab is Al60Ni30, with its lowest 50 atoms held, in a cell of 1.21 nm² by 25 Å, with a dipole correction. Its k-mesh is 2×2 shifted for structures and 3×3 for energies, which are extrapolated from a Gaussian smearing of 0.2 eV. Each energy had a search for lower electronic states. rev-vdW-DF2's also tested for a magnet, and the other methods have spin only where it found one. Wavenumbers are with the slab held still, so by the reduced mass the stretch of a bond to one of its atoms is too low, by up to about half where that atom is much the lighter. Reactants and products are each at their lowest found, and apart, from runs that aren't among those timed here. Atoms count as bonded within 1.22 times the sum of their covalent radii plus 0.1 Å, and hollows of different stacking aren't told apart.", "search": "The learned potential PET-MAD began 18 scans and 40 guesses with the bonds half made, and refined the lowest, which it also tried at 24 other places. Another learned potential climbed from 32 copies of the lowest tops. DFT tried 2 of the lowest paths, and a lower one may exist. Moves between sites and conformers are taken to be faster than the step. One calculator jumped between all these structures, which is the likely cause of any warning on its trajectory's energy.", "known_errors": ["Against 15 barriers of small molecules on Ru, Rh, Ir and NiAl, derived from measurements (three are those of functionals that match molecular beams, one of them RPBE), the mean absolute error was 0.41 eV (46% of the mean size) in rev-vdW-DF2, 0.50 (55%) in r²SCAN+rVV10, 0.35 (39%) in optB88-vdW and 0.16 (18%) in RPBE. On average rev-vdW-DF2 put the 7 from the gas 0.56 eV (77%) too low, the 5 splittings on the surface 0.29 eV (31%) too low and the 3 recombinations 0.28 eV (22%) too high. In rev-vdW-DF2, 29 differences between them of over 0.2 eV (0.87 on average) were 58% off, and 86% had the right sign. So rev-vdW-DF2 missed our pass mark (0.2 eV and 25%, with differences under 50% off and 85% right in sign). RPBE met it. Trends between faces are barely tested. No measured case had a halogen, a precursor or a large ligand, or was on Mo or a silicide.", "A random 162 steps were searched again on PET-MAD alone, about three times as hard and from another seed. In rev-vdW-DF2 its top was over 0.1 eV lower (about 14% of a typical barrier) in 24, and that much higher in 11. Only 10 of the lower ones were converged saddles that lead to the products, and those were at most 0.5 eV lower.", "As a test of the program alone, VASP made r²SCAN+rVV10 single points on the same structures for 1099 steps of smaller fragments without spin. Its barriers differed from our DFT code's by a mean 0.004 eV (0.6% of their mean size), and by at most 0.03."], "outcome": "The top is a saddle that was converged on DFT's forces, with a negative curvature along its mode. DFT relaxations from its two sides gave the structures before and after it. Those could stop at 0.05 eV/Å, so either may be a shelf and no true minimum.", "top_above_the_reactants_eV": {"rev-vdW-DF2": 1.36, "r²SCAN+rVV10": 1.32, "optB88-vdW": 1.4, "RPBE": 1.53, "range": "0.21 eV, 15% of their mean size (0.08 eV without RPBE)"}, "reaction_energy_eV": {"rev-vdW-DF2": -0.39, "r²SCAN+rVV10": -0.56, "optB88-vdW": -0.42, "RPBE": -0.24, "range": "0.32 eV, 80% of their mean size (0.17 eV without RPBE)", "signs": "agree"}, "rates": {"about": "By transition-state theory, at kT/h over the highest in free energy of the top and the two sides, with no tunnelling, diffusion or count of equivalent paths. Where two fragments meet, a constant is per site, and is to be multiplied by both coverages. The adsorbate's atoms vibrate harmonically on a rigid slab, with imaginary modes and those under 50 cm⁻¹ raised to that, which understates the entropy of what is loosely bound.", "°C": [200, 300, 400], "forward": {"rev-vdW-DF2_zero_point_change_to_the_top_eV": -0.15, "rev-vdW-DF2_prefactor_over_the_top_at_300_°C_per_s": "1.3e+13", "log10_rate_constant_per_s": {"rev-vdW-DF2": [0.2, 2.5, 4.2], "r²SCAN+rVV10": [0.6, 2.9, 4.5], "optB88-vdW": [-0.2, 2.2, 3.9], "RPBE": [-1.7, 1.0, 2.9], "range": [2.3, 1.9, 1.6], "range_without_RPBE": [0.8, 0.7, 0.6]}}, "backward": {"rev-vdW-DF2_zero_point_change_to_the_top_eV": -0.02, "rev-vdW-DF2_prefactor_over_the_top_at_300_°C_per_s": "3.3e+12", "log10_rate_constant_per_s": {"rev-vdW-DF2": [-5.9, -2.7, -0.4], "r²SCAN+rVV10": [-7.3, -3.8, -1.3], "optB88-vdW": [-6.7, -3.3, -0.9], "RPBE": [-6.2, -2.9, -0.6], "range": [1.4, 1.1, 0.9], "range_without_RPBE": [1.4, 1.1, 0.9]}}}, "in_rev-vdW-DF2": {"apart": {"CH3CH*": "C to 2 Al", "CH3C*": "C to 4 Al", "H*": "H to 1 Al"}, "along_the_path": {"before": {"eV_against_the_top_on_the_structures_mesh": -0.57, "parting_C1–H2_Å": 1.13, "bonded": "C to 3 Al; H to 1 Al"}, "top": {"eV_against_the_top_on_the_structures_mesh": 0.0, "parting_C1–H2_Å": 1.61, "bonded": "C to 4 Al; H to 1 Al"}, "after": {"eV_against_the_top_on_the_structures_mesh": -1.33, "parting_C1–H2_Å": 3.18, "bonded": "C to 4 Al; H to 2 Al"}}, "at_the_top": {"bonds_to_the_slab_Å": {"C1–Al(s)": [2.05, 2.08, 2.23, 2.45], "H2–Al(s)": [1.66]}, "own_bonds_Å": {"C1–C3": 1.55, "C3–H4": 1.1, "C3–H5": 1.1, "C3–H6": 1.1}, "bader_charge_e": -2.1, "bader_charges_e": {"C1": -1.71, "H2": -0.41, "C3": 0.03, "H4": -0.01, "H5": -0.0, "H6": -0.02}, "work_function_eV": {"clean": 3.87, "with_it": 3.77}, "largest_move_of_a_slab_atom_Å": 0.13, "wavenumbers_cm-1": "1040i 120 145 150 285 401 404 562 953 1005 1017 1356 1422 1435 1669 2899 2956 2965", "structure_Å": "C1 0.00 0.00 1.07; H2 -1.34 0.70 1.63; C3 0.40 -0.16 2.56; H4 0.48 0.81 3.08; H5 -0.33 -0.77 3.12; H6 1.38 -0.66 2.66; Al(s) 1.88 -1.11 -0.04; Al(s) -1.68 1.03 0.03; Al(s) 1.00 1.46 -0.03; Al(s) -0.79 -1.55 -0.02"}}, "run_times": ["a search for a fragment's poses with the learned potential PET-MAD (96 atoms): 195 s on 16 vCPUs (Intel Xeon).", "a search for a step's saddles with the learned potential PET-MAD (96 atoms): 762 s on 16 vCPUs (AMD EPYC).", "rev-vdW-DF2 search for a saddle and its ends in our DFT code, with the learned potential PET-MAD choosing the steps (96 atoms): 589 s on 16 vCPUs (AMD EPYC).", "rev-vdW-DF2 relaxation of a slab in our DFT code (90 atoms): 31 s on 16 vCPUs (AMD EPYC).", "rev-vdW-DF2 single point on a slab in our DFT code, with a search for lower electronic states, 3 runs (90 to 96 atoms): 43 to 650 s each on 16 vCPUs (AMD EPYC, Intel Xeon).", "r²SCAN+rVV10 single point on a slab in our DFT code, with a search for lower electronic states, 2 runs (90 to 96 atoms): 107 to 135 s each on 16 vCPUs (AMD EPYC).", "optB88-vdW single point on a slab in our DFT code, with a search for lower electronic states, 2 runs (90 to 96 atoms): 32 to 49 s each on 16 vCPUs (AMD EPYC).", "RPBE single point on a slab in our DFT code, with a search for lower electronic states, 2 runs (90 to 96 atoms): 42 to 84 s each on 16 vCPUs (AMD EPYC, Intel Xeon).", "searches for saddles and their ends with a learned potential, and not DFT (96 atoms): 18 s on one shared H100.", "rev-vdW-DF2 force constants of an adsorbate by finite differences in our DFT code (96 atoms): 653 s on 16 vCPUs (Intel Xeon)."]}